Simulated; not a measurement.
{"formula": "VRuRhGa", "space_group": "F-43m", "property": "plasma frequency and Fermi velocity", "method": {"name": "r²SCAN", "program": "The DFT code and BoltzTraP2 26.3.1", "known_error": "In our tests on 28 metals, its plasma frequencies missed the measured ones by 13% in the median and were mostly too high, most of all in the magnets Fe and FeSn, at 1.7 and 2.6 times the measured."}, "notes": ["BoltzTraP2 interpolated the bands from 145 irreducible k-points. The sums over the Fermi surface are at 300 K, without spin–orbit coupling. The plasma frequency is Drude's, unscreened. All electrons are taken to have one mean free path λ, which isn't calculated. Correlations that make electrons heavier are left out.", "These are the figures of the magnetic order that is given, and can change much with that order.", "The remaining notes are on the crystal's structure and ground state.", "r²SCAN can give a metal moments that are too large, or that the real one lacks, and can choose the wrong order."], "values": {"plasma_frequency_eV": 2.13, "rms_fermi_velocity_1e5_m_per_s": 1.62, "resistivity_times_mean_free_path_1e-16_ohm_m2": 18.5, "spin_polarisation_of_current_percent": 85}, "structure": {"cell": {"a": 5.994}, "sites": [["V", "4a", 0, 0, 0], ["Ru", "4c", 0.25, 0.25, 0.25], ["Rh", "4d", 0.75, 0.75, 0.75], ["Ga", "4b", 0.5, 0.5, 0.5]], "relaxed_in": "r²SCAN", "starting_structure": "a calculated one from the Alexandria database"}, "ground_state": {"method": "r²SCAN", "program": "dft", "energy_above_hull_meV_per_atom": 49, "magnetic_order": "ferromagnetic"}, "notes_on_the_results": {"notes": ["The mean plasma frequency is 2.05 eV for the majority spin and 0.59 eV for the minority spin, which add in squares. In these sums the two spins have 0.86 and 0.03 states per eV and atom, with root-mean-square velocities of 1.58 and 2.62 × 10⁵ m/s. With one relaxation time, the current's spin polarisation is 85%, in favour of the majority spin."]}, "run_times": {"this_property": ["r²SCAN single point with band energies, 3 runs (4 atoms, 16×16×16 k-mesh, spin-polarised): from 24 s (bands at 56 k-points) to 41 s (bands at 320 k-points) on 4 vCPUs (AMD EPYC), summing to 92 s.", "BoltzTraP2, band interpolation and Boltzmann transport, 2 runs (4 atoms, 12 bands): 7 s (145 irreducible k-points) and 8 s (56 irreducible k-points) on 4 vCPUs (AMD EPYC).", "Together these used 7.1 vCPU-minutes."]}}